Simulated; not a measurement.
{"formula": "Cd2Sn2SbP3", "space_group": "C2", "property": "surface energy and band edges", "of": {"face": "(0 0 1)", "termination": "half a plane of Sb, with Cd at 0.75 Å beneath it as cut"}, "method": {"name": "r²SCAN+rVV10 on a slab, with HSE06 for the band edges that are marked so", "program": "dft", "known_error": "In our tests on ten faces, ionisation energies were on average 0.4 eV off in HSE06 and 0.8 in r²SCAN, and up to 1.1 and 1.7 too low (MgO), and seven faces' affinities 0.3 and 0.4 eV off on average, and up to 0.9 and 1.2; the surface energy is untested."}, "notes": ["The cut leaves half of one plane on each side, and a face that ends in a whole plane can have very different values.", "The cut breaks 5.0 Cd–P (2.59 Å), 2.5 Cd–Sb (2.78 Å) and 2.5 Sn–Sb (2.77 Å) bonds per nm², for the two new faces together.", "The slab is bare and stoichiometric. A learned potential (PET-OMat) chose its cut and starting positions, from which r²SCAN+rVV10 relaxed it, with its middle held. A reconstruction may have been missed.", "The values leave out spin–orbit coupling."], "caution": "Some of these results are doubtful; see the notes after them.", "structure": {"cell": {"a": 13.273, "b": 6.029, "c": 6.097, "beta": 116.65}, "sites": [["Cd", "4c", 0.1358, 0, 0.8632], ["Sn", "4c", 0.1286, 0.5332, 0.3909], ["Sb", "2a", 0, 0.2603, 0], ["P", "2b", 0, 0.7672, 0.5], ["P", "4c", 0.2505, 0.2739, 0.7393]], "relaxed_in": "r²SCAN+rVV10", "starting_structure": "a calculated one from the Open Quantum Materials Database", "slab": {"atoms": 64, "thickness_A": 21.8, "surface_cell": {"a": 6.03, "b": 13.27, "gamma": 90.0}}}, "values": {"surface_energy_J_per_m2": 0.68, "ionisation_energy_eV": 4.63, "electron_affinity_eV": 4.17, "ionisation_energy_hse06_eV": 4.76, "electron_affinity_hse06_eV": 3.96, "gap_at_face_eV": 0.46, "tensile_surface_stress_averaged_over_directions_N_per_m": 2.1, "outer_atoms_move_out_from_slab_middle_A": {"Sb": -0.23}}, "ground_state": {"method": "r²SCAN+rVV10", "program": "dft", "energy_above_hull_meV_per_atom": 25, "magnetic_order": "none"}, "notes_on_the_results": {"notes": ["Relaxing forms new Sb–P bonds of 2.64 Å.", "It moves Cd atoms by up to 1.3 Å, so the values are of a face that has rearranged, and may no longer end as it was cut.", "Another cut of this face gives 0.67 J/m², as the mean of its two sides.", "Another cut of this face, which the learned potential puts about as low or lower, wasn't calculated to the end or failed a check.", "The remaining notes are on the crystal's structure and ground state.", "In r²SCAN+rVV10, a gap as narrow as this crystal's is often half the real one, or less."]}, "run_times": {"this_property": ["The learned potential PET-OMat, first guess at the structure, which DFT may not use (8 atoms): 8 s on 4 vCPUs (Intel Xeon).", "The learned potential PET-OMat, screening and relaxations of candidate slabs, 3 runs (at most 128 atoms): from 57 s (1 face) to 4.2 min (15 faces) on 16 vCPUs, summing to 6.4 min.", "r²SCAN+rVV10 single point, 30 runs: from 18 s (16 atoms, 105 k-points) to 6.1 min (64 atoms, 45 k-points, cell with vacuum) on 16 vCPUs (AMD EPYC), summing to 43 min.", "r²SCAN+rVV10 single point, 8 runs: from 14 s (8 atoms, 140 k-points) to 5.7 min (48 atoms, 15 k-points, cell with vacuum) on 4 vCPUs, summing to 11 min.", "r²SCAN+rVV10 single point (48 atoms, 12 k-points, cell with vacuum): 5 s on one H100 GPU.", "r²SCAN+rVV10 relaxation in a fixed cell, 9 runs (8 k-points, cell with vacuum): from 82 s (48 atoms, 6 steps) to 3.5 min (64 atoms, 8 steps) on 16 vCPUs (AMD EPYC), summing to 19 min.", "r²SCAN+rVV10 relaxation in a fixed cell (48 atoms, 8 k-points, cell with vacuum, 12 steps): 8 s on one H100 GPU.", "r²SCAN+rVV10 single point with band energies, 5 runs (64 atoms, cell with vacuum): from 2.8 min (12 k-points, bands at 17 k-points) to 3.3 min (15 k-points, bands at 17 k-points) on 16 vCPUs (AMD EPYC), summing to 15 min.", "r²SCAN+rVV10 single point with band energies, 2 runs (8 atoms, bands at 1 k-point): 14 s (75 k-points) and 18 s (5×5×5 k-mesh) on 4 vCPUs (AMD EPYC).", "HSE06 single point with band energies (8 atoms, 75 k-points, bands at 1 k-point): 27 s on 16 vCPUs (AMD EPYC).", "HSE06 single point, 3 runs (48 atoms, 6 k-points, cell with vacuum): 63 to 70 min each on 16 vCPUs (AMD EPYC), summing to 3.4 h.", "HSE06 single point, 2 runs (48 atoms, 6 k-points, cell with vacuum): 34 to 36 min each on 32 vCPUs (AMD EPYC).", "Together these used 114 vCPU-hours and 13 s of an H100.", "These runs were for 8 cuts of its faces together."]}}